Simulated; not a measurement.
{"formula": "Ac2Hg3O6", "space_group": "C2/m", "property": "refractive index and optical absorption", "method": {"name": "r²SCAN by independent particles, moved to HSE06's gap, without excitons, local fields, phonons or spin–orbit coupling", "program": "dft", "known_error": "In our tests on 54 crystals with direct gaps over 1.2 eV, it missed the refractive index measured below the gap by 3% on average, while Abbe numbers were about a quarter too high, and absorption near the edge was often only half the measured."}, "notes": ["If p, d or f levels of Hg form a band edge, spin–orbit coupling mixes them, which can brighten a weak or forbidden transition, though not one that parity forbids, and can shrink the spread between polarisations.", "The onsets share the error of HSE06's gap. In our tests on 150 semiconductors to which it gave 1 to 4 eV, HSE06 missed the measured gap by 0.3 eV on average, and was up to about 1 eV too narrow in ionic ones.", "The remaining notes are on the crystal's structure and ground state.", "The gap in r²SCAN is typically 20 to 30% too narrow, by our tests."], "structure": {"cell": {"a": 15.284, "b": 4.09, "c": 6.743, "beta": 92.5}, "sites": [["Hg", "2a", 0, 0, 0], ["Hg", "4i", 0.3303, 0, 0.9136], ["Ac", "4i", 0.1335, 0, 0.5641], ["O", "4i", 0.0188, 0, 0.2916], ["O", "4i", 0.3073, 0, 0.6217], ["O", "4i", 0.3474, 0, 0.205]], "relaxed_in": "r²SCAN", "starting_structure": "a calculated one from the Alexandria database"}, "values": {"refractive_index_at_long_wavelengths": 2.05, "electronic_permittivity": 4.22, "refractive_index_at_589_nm": 2.11, "refractive_index_at_589_nm_by_polarisation": {"along b": 1.98, "at 5° from a": 2.0, "nearly perpendicular to the ab plane": 2.33}, "birefringence_at_long_wavelengths": 0.319, "birefringence_at_589_nm": 0.352, "abbe_number": 26, "onset_of_direct_absorption_at_1_per_μm_eV": 4.34, "onset_above_band_gap_eV": 0.57, "onset_of_direct_absorption_at_10_per_μm_eV": 4.82, "direct_absorption_at_589_nm_per_μm": 0, "efficiency_of_an_ideal_solar_cell_0.5_μm_thick_by_direct_absorption_percent": 0.0}, "ground_state": {"method": "r²SCAN", "program": "dft", "energy_above_hull_meV_per_atom": 0, "magnetic_order": "none"}, "notes_on_the_results": {"notes": ["Every transition is moved up by 1.10 eV, which makes the least direct gap 3.89 eV, as in HSE06. The band gap in HSE06 is 3.77 eV, and without phonons nothing is absorbed between the two.", "The transition across r²SCAN's least direct gap, at Γ, is forbidden or nearly so: its Kane energy 2|p|²/m is under 0.01 eV. The first transition at that point whose mean Kane energy is 1 eV or more lies 1.57 eV higher.", "Direct absorption that is under 1 per μm, but can still matter in a thick piece, begins at the least direct gap of 3.89 eV.", "Some polarisation reaches 1 per μm at 4.32 eV, and at 4.46 eV all of them do, a spread of 0.14 eV. The first polarisation lies at 12° from c and the last along b, 90° apart.", "Up to 11 eV, the mean ε₂, smoothed by 0.1 eV, has a peak of 6.4 at 8.0 eV."]}, "run_times": {"this_property": ["HSE06 single point with band energies (11 atoms, 48 k-points, bands at 2 k-points): 19 s on 16 vCPUs (AMD EPYC).", "r²SCAN single point with independent-particle optics, 2 runs (11 atoms, 120 k-points): 58 s (1 k-point for the optics, 45 empty bands) and 12 min (66 empty bands, k·p interpolation between the k-points) on 4 vCPUs (Intel Xeon).", "Together these used 56 vCPU-minutes."]}}